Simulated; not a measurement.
{"formula": "Y3AlN", "space_group": "Cmcm", "property": "orbital make-up of the electronic states", "method": {"name": "r²SCAN, with Löwdin's projections of the states", "program": "our DFT code", "known_error": "In our tests on 61 crystals, our DFT code and VASP agreed within 0.05 eV on a centre and 1 point on a share nine times in ten, but another choice of orbitals often changes a share by 10 to 60% of itself, and typically moves a centre by 0.1 eV, or by 0.3 for an early metal's d and 0.7 for a metal's p."}, "notes": ["Our DFT code projects the states on free atoms' orbitals, made orthogonal by Löwdin's method, and our own script averages over energy, so counts and shares are approximate.", "A shell's centre is the mean energy of the middle 80% of its filled states, over all its element's atoms, and its marks are the means around their 10% and 90% points. Its count includes its share of the bonds, so a formally empty shell has one too.", "What a shell has below the lowest energy that is counted, as in the 2s bands of N, O and F, is left out, so its count can be short.", "Energies are from the Fermi level, and states are counted down to −12 eV. A shell may have gaps between its marks, so its centre is a mean and needn't be a level. Weight in a distant band can pull a mark far out, and the centre too.", "Densities of states are of both spins, and are converged to about 5%, except beside narrow peaks and in dips. Those at the Fermi level are averaged over about 0.1 eV, so beside a steep edge they take in its tail.", "The rest of the states lies in shells that aren't named, such as most elements' outer s, or in no orbital, as between the atoms. Most metals' empty p shells aren't projected on, so their neighbours' counts and shares take in part of that weight.", "The d shell of Y is wide enough to take in part of the neighbours' states, so its weight in the filled states and at the Fermi level can be too high.", "The remaining notes are on the crystal's structure and ground state.", "r²SCAN can give a metal moments that are too large, or that the real one lacks, and can choose the wrong order."], "values": {"filled_shells": {"Y 4d": {"electrons_per_atom": 1.8, "centre_eV": -1.89, "lower_mark_eV": -4.3, "upper_mark_eV": -0.3}, "Al 3p": {"electrons_per_atom": 2.5, "centre_eV": -1.39, "lower_mark_eV": -3.3, "upper_mark_eV": -0.5}, "N 2p": {"electrons_per_atom": 4.1, "centre_eV": -3.51, "lower_mark_eV": -4.2, "upper_mark_eV": -2.4}}, "states_at_the_fermi_level_per_eV_per_atom": 0.37, "mean_states_per_eV_per_atom_in_ranges_from_the_fermi_level": {"−1.5 to 0 eV": 0.66, "−0.3 to 0 eV": 0.38, "0 to 0.3 eV": 0.47, "0 to 1.5 eV": 0.58}, "shares_at_the_fermi_level_percent": {"Y 4d": 84, "Al 3p": 9, "N 2p": 1, "the rest": 6}, "states_at_the_fermi_level_per_eV_per_atom_of_its_element": {"Y 4d": 0.51, "Al 3p": 0.16, "N 2p": 0.027}}, "structure": {"cell": {"a": 3.59, "b": 12.789, "c": 9.633}, "sites": [["Y", "4c", 0, 0.0457, 0.25], ["Y", "8f", 0, 0.3764, 0.0451], ["Al", "4c", 0, 0.7426, 0.25], ["N", "4a", 0, 0, 0]], "relaxed_in": "r²SCAN", "starting_structure": "a calculated one from the Alexandria database"}, "ground_state": {"method": "r²SCAN", "program": "our DFT code", "energy_above_hull_meV_per_atom": 97, "magnetic_order": "antiferromagnetic"}, "notes_on_the_results": {"notes": ["Within 1.5 eV of the Fermi level the density of states, per eV and atom and averaged over about 0.1 eV, is highest (0.93) at −0.75 eV. It stays above half of that from −2.03 to −0.23 eV, which reaches beyond those 1.5 eV. Within 1.5 eV of the Fermi level it is lowest (0.36) at −0.10 eV.", "The remaining notes are on the crystal's structure and ground state.", "The crystal lies 97 meV per atom above another structure of this formula, one built by analogy with a form of Dy₃AlN, in space group Pm-3m."]}, "run_times": {"this_property": ["Our DFT code, r²SCAN single point with density of states (20 atoms, 120 k-points, 756-point k-mesh for the density of states, spin-polarised): 2.4 min on 16 vCPUs (AMD EPYC)."]}}